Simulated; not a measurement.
{"formula": "YMg2Cr3S8", "space_group": "R-3m", "property": "electronic permittivity and Born charges", "method": {"name": "HSE06 perturbation theory, with the ions held, on the structure from r²SCAN, in its magnetic order", "program": "dft", "known_error": "In our tests of HSE06 on 15 magnetic insulators, beside four in which it gave no value or didn't finish, the electronic permittivity was typically 6% from the measured one, and no crystal's mean error was much over 10%, except in two compounds of Eu, whose values were 20 and 51% too high."}, "notes": ["The indices and the reflectance, at normal incidence, hold well below the gap and above the vibrations, and the polarisability is by Clausius and Mossotti's relation. A single permittivity is a mean over directions, and the single index and the reflectance follow from the mean electronic permittivity. The principal indices are listed lowest first, and the birefringence is their spread.", "Tensors have x along a and y in the plane of a and b, and a Born tensor is that of the atom at its site's listed position, with a row for each direction of the field. An element's sites are numbered in the structure's order.", "The structure's stability wasn't tested in HSE06.", "The remaining notes are on the crystal's structure and ground state.", "r²SCAN can choose the wrong magnetic order, or give one to a crystal that really has none."], "caution": "The crystal's structure or ground state is in some doubt; see the notes after the results.", "values": {"electronic_permittivity": 6.11, "refractive_index": 2.47, "principal_refractive_indices": [2.378, 2.518, 2.518], "birefringence": 0.139, "reflectance_below_the_gap": 0.18, "electronic_polarisability_Å3_per_formula_unit": 42.6, "electronic_permittivity_tensor": [[6.34, 0, 0], [0, 6.34, 0], [0, 0, 5.66]], "born_charges_e": [{"site": "Y", "mean": 3.59, "tensor": [[2.47, 0, 0], [0, 2.47, 0], [0, 0, 5.81]]}, {"site": "Mg", "mean": 2.32, "tensor": [[2.16, 0, 0], [0, 2.16, 0], [0, 0, 2.63]]}, {"site": "Cr", "mean": 2.3, "tensor": [[2.09, 0, 0], [0, 3.48, -0.51], [0, -0.45, 1.33]]}, {"site": "S1", "mean": -1.81, "tensor": [[-1.84, 0, 0], [0, -1.84, 0], [0, 0, -1.75]]}, {"site": "S2", "mean": -1.92, "tensor": [[-1.81, -0.18, 0.19], [-0.18, -2.01, -0.11], [0.16, -0.09, -1.93]]}]}, "structure": {"cell": {"a": 7.322, "c": 18.297}, "sites": [["Y", "3a", 0, 0, 0], ["Mg", "6c", 0, 0, 0.3755], ["Cr", "9d", 0.5, 0, 0.5], ["S", "6c", 0, 0, 0.2374], ["S", "18h", 0.1587, 0.8413, 0.0961]], "relaxed_in": "r²SCAN", "starting_structure": "a calculated one from the Materials Project"}, "ground_state": {"method": "r²SCAN", "program": "dft", "energy_above_hull_meV_per_atom": 53, "magnetic_order": "antiferromagnetic"}, "notes_on_the_results": {"notes": ["The remaining notes are on the crystal's structure and ground state.", "Without a U, the gap in r²SCAN of a compound with moments on an open d shell can be several times too narrow."]}, "run_times": {"this_property": ["HSE06 single point (28 atoms, 16 k-points, spin-polarised): 67 s on 16 vCPUs (AMD EPYC).", "HSE06 DFPT permittivity and Born charges with their ground state (28 atoms, 16 k-points, further k-points of its own for the field's response, spin-polarised): 21 min on 32 vCPUs (Intel Xeon).", "Together these used 12 vCPU-hours."]}}